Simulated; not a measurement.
{"formula": "La2YRh", "space_group": "Cmcm", "property": "magnetic ground state among collinear orders", "method": {"name": "r²SCAN", "program": "dft", "known_error": "On metals with no moment on V to Ni or in an f shell in our tests, it told rightly whether a magnet has a net moment or is an antiferromagnet in 4 of 7, gave moments to 7 of 18 that have no magnetic order, and made weak magnets' moments several times too large. Its competing phases and elements may have used any of our builds. Put on one zero, their energies agreed within 0.13 meV per atom in nine of ten, but about one magnetic run in fifty ended in another state."}, "notes": ["The moments are spins alone, and a site's is that within a sphere whose radius is about 0.4 of its atom's shortest bond."], "caution": "Some of these results are doubtful; see the notes after them.", "structure": {"cell": {"a": 3.904, "b": 11.978, "c": 10.276}, "sites": [["La", "8f", 0, 0.1386, 0.07], ["Y", "4c", 0, 0.4089, 0.25], ["Rh", "4c", 0, 0.7249, 0.25]], "relaxed_in": "r²SCAN", "starting_structure": "a calculated one from the Alexandria database"}, "values": {"magnetic_order": "ferromagnetic", "kind_of_order_is_decided_in_this_method": false, "net_moment_μB_per_formula_unit": 0.47, "magnetisation_T": 0.046, "site_moments_μB": {"La": 0.07}, "spin_polarisation_at_fermi_level_percent": -10, "list_of_orders": [{"order": "parallel spins", "energy_meV_per_magnetic_atom": 0}, {"order": "no moments", "energy_meV_per_magnetic_atom": 7.5}]}, "ground_state": {"method": "r²SCAN", "program": "dft", "energy_above_hull_meV_per_atom": 61}, "notes_on_the_results": {"notes": ["By their coarse meshes of k-points, the list's energies can be several meV off.", "The polarisation is averaged over about 0.1 eV, and is negative since it favours the minority spin.", "Another structure of this formula, one from Alexandria in space group Pnma, lies 39 meV per atom below the crystal.", "The magnetic order is undecided, since a rougher run with opposed spins, which are slight within the atomic spheres, ended near or below parallel spins and wasn't followed up. The values are for the lowest of the other states. DFT often gives a metal weak moments that the real one lacks, so this one's may not be real.", "No state is clearly lower than this one, of those found from ten collinear starts. The list's distances and energies, per La, are from rougher runs with fewer k-points, on the structure relaxed from parallel spins. With the two compared states relaxed and with the full k-points, the best other state lies 7.2 meV per La higher. Most of the moment lies outside the spheres of the atoms that count as magnetic, so these energies aren't couplings between those atoms' spins. One rougher run, whose opposed spins are slight within the atomic spheres, ended 1.4 meV per La above parallel spins, and isn't counted among the other states. So parallel spins may lead by less or not at all."]}}